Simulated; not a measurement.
{"formula": "Sc5O2", "space_group": "C2/c", "property": "surface energy and work function", "of": {"face": "(3 0 1)", "termination": "Sc5O2, with Sc5O2 at 1.62 Å beneath it as cut"}, "method": {"name": "r²SCAN on a slab", "program": "dft", "known_error": "In our r²SCAN tests on four faces of Fe and Ni, work functions were 0.25 to 1.0 eV too low, and Fe's mean surface energy matched measurement; other magnets' are untested."}, "notes": ["The slab was started in the crystal's magnetic order, and no other was tried at the face.", "The surface stress is rough: in our test on one face of a metal, it went from 0.8 to 1.9 N/m with the mesh and the thickness.", "The cut breaks 41.6 Sc–Sc (3.09 to 3.41 Å) and 11.1 Sc–O (2.20 to 2.27 Å) bonds per nm², for the two new faces together.", "The slab is bare and stoichiometric. A learned potential (PET-OMat) chose its cut and starting positions, from which r²SCAN relaxed it. A reconstruction may have been missed, and no other thickness was tried.", "The remaining notes are on the crystal's structure and ground state.", "r²SCAN can give a metal moments that are too large, or that the real one lacks, and can choose the wrong order."], "caution": "Some of these results are doubtful; see the notes after them.", "values": {"surface_energy_J_per_m2": 1.29, "work_function_eV": 3.1, "tensile_surface_stress_averaged_over_directions_N_per_m": 1.4, "outer_atoms_move_out_from_slab_middle_A": {"Sc": {"least": -0.09, "greatest": 0.07}, "O": {"least": -0.25, "greatest": -0.12}}}, "structure": {"cell": {"a": 14.182, "b": 5.508, "c": 6.204, "beta": 105.04}, "sites": [["Sc", "4e", 0, 0.0914, 0.25], ["Sc", "8f", 0.1009, 0.4248, 0.9703], ["Sc", "8f", 0.2021, 0.0725, 0.6399], ["O", "8f", 0.1529, 0.2435, 0.3087]], "relaxed_in": "r²SCAN", "starting_structure": "a calculated one from the Alexandria database", "slab": {"atoms": 98, "thickness_A": 11.4, "surface_cell": {"a": 5.51, "b": 26.16, "gamma": 90.0}}}, "ground_state": {"method": "r²SCAN", "program": "dft", "energy_above_hull_meV_per_atom": 47, "magnetic_order": "antiferromagnetic"}, "notes_on_the_results": {"notes": ["The final run, on a finer mesh than the relaxation's, leaves forces of up to 0.10 eV/Å, so the moves are rough.", "The remaining notes are on the crystal's structure and ground state.", "Against the structure on which the magnetic orders were first compared, the lowest one's relaxation strains the crystal by up to 1.4% and shifts atoms by up to 0.07 Å.", "The ground state's bands, in r²SCAN, touch or overlap only slightly, and that functional can close a real gap."]}, "run_times": {"this_property": ["The learned potential PET-OMat, first guess at the structure, which DFT may not use (14 atoms): 7 s on 4 vCPUs (AMD EPYC).", "The learned potential PET-OMat, screening and relaxations of candidate slabs, 7 runs: from 10 s (at most 96 atoms) to 2.8 min (at most 96 atoms, 17 faces) on 16 vCPUs, summing to 8.2 min.", "r²SCAN relaxation in a fixed cell, 3 runs (spin-polarised, cell with vacuum): from 8.8 min (98 atoms, 10 k-points, 6 steps) to 12 min (98 atoms, 14 k-points, 5 steps) on 16 vCPUs (AMD EPYC), summing to 32 min.", "r²SCAN single point, 5 runs (spin-polarised): from 2.6 min (14 atoms, 1,200 k-points) to 31 min (98 atoms, 30 k-points, cell with vacuum) on 16 vCPUs (AMD EPYC), summing to 69 min.", "r²SCAN single point (14 atoms, 972 k-points, spin-polarised): 7 s on one H100 GPU.", "Together these used 29 vCPU-hours and 7 s of an H100.", "These runs were for 3 cuts of its faces together."]}}